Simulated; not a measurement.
{"compound": "Mo(C11H11)(allyl)(CO)2", "formula": "C16H16MoO2", "g_per_mol": 336.3, "ligands_with_charges_guessed_from_their_bond_lengths": {"C11H11": "Cc1ccc(C)[c-]2cccc12, bound by 5 C", "allyl": "C=C[CH2-], bound by 3 C", "CO": "[C-]#[O+], bound by 1 C"}, "crystal": "The start is a measured structure (at 150 K, Honzíček et al., 2013, doi:10.1021/om400305z; COD 4089501). As it's used here, it's in P2_1/c and is made of molecules, with 4 C16H16MoO2 in a primitive cell.", "method": "Plane-wave PAW DFT in VASP 6.6.1, at 520 eV, without spin–orbit coupling. rev-vdW-DF2 relaxed the crystal, with its cell and in its starting symmetry unless a mode at Γ proved clearly unstable, and the free molecule. r²SCAN-D4, r²SCAN+rVV10 and, in all but the dearest crystals, PBE0-D4 are single points on those structures. The compound is taken to stay this crystal and to evaporate whole: melting, other crystal forms, the loss of a ligand and decomposition weren't calculated, so a value doesn't show that it can be sublimed. Each molecule is in a cube that keeps it over 9 Å from its images, with a dipole correction. The crystal's k-mesh is 2×2×2 for its energies, in a primitive cell of 9.1×11.5×13.6 Å, and repeats over at least 10.5 Å for its relaxation. PBE0's exact exchange is cut off at 7 Å in both phases. No larger or smaller molecule was tried in the vapour. Its vibrations weren't calculated, so it has no vapour pressure, and the crystal's stability is untested.", "known_errors": ["In a check against measurements, rev-vdW-DF2 met our marks for enthalpies and temperatures, but missed our mark for changes between like compounds. They're mostly halides, carbonyls, cyclopentadienyls and β-diketonates, with no amide or alkoxide. Some vibrations, single points and gases' shapes were redone after its first scores.", "On 69 measured crystals the enthalpy's mean error was 13% in rev-vdW-DF2, 13% in r²SCAN-D4, 19% in r²SCAN+rVV10 and 11% in PBE0-D4, with biases of +8%, +3%, +17% and +3%. Part of that is the measurements', as two of one compound differ by 13% on average, in the 39 that have several. In rev-vdW-DF2 the change between 92 like pairs was off by 14 kJ/mol (81% of its mean size), with the right sign in 40 of the 53 changes of 10 kJ/mol or more.", "On 29, the kelvins at which a measured pressure is reached were off by 8%, 12%, 8% and 12%, in that order of methods, and the pressures by a mean 1.0, 1.6, 1.0 and 1.7 powers of ten. For the 16 metal-organics, hypothetical packings included, log10 of the calculated pressure over the measured one averaged +1.2, +1.9, +0.1 and +2.4, and 9 M(acac)3's entropies of sublimation were 12 to 20% too high, which r²SCAN+rVV10's high enthalpies offset.", "Hypothetical packings were off by 24% in 25 enthalpies and 15% in 6 temperatures, in rev-vdW-DF2. The worst temperature, ZrBr4's, was off by -44%.", "A second DFT program, our DFT code, repeated 44 early crystals' static energies on the same structures. It differed by a mean 1.5% in r²SCAN+rVV10, but was always lower in rev-vdW-DF2: by 4 to 7% for compounds with carbon, and by up to 18% for halides.", "In small crystals, 680 eV (six tested) or finer grids (five) moved the static energies by 0.6% at most. Another 3 Å on the least vacuum and the mesh's least repeat (eleven) moved them by up to 0.3%, or 2% in SbI3. A larger cell for the vibrations moved six crystals' entropies by up to 1.6%, and their lowest optical modes by up to 7%, but in 39 whose first cell had forces of over 0.04 eV/Å it moved the entropy by up to 6%, and in 17 of those a low mode by 10 to 58%. ", "For a random 30 early molecules of over 35 atoms, a longer search of the gas's shapes, from another seed, gained at most 0.6 kJ/mol (0.3% of the static energy). "], "spin": {"net_unpaired_electrons": "0", "about": "No other spin of the crystal's own molecule was calculated."}, "sublimation": [{"change": "Mo(C11H11)(allyl)(CO)2, crystal → Mo(C11H11)(allyl)(CO)2, gas", "static_energy_kJ_per_mol": {"rev-vdW-DF2": 118.4, "r²SCAN-D4": 107.9, "r²SCAN+rVV10": 122.7, "PBE0-D4": 104.7, "range": "18.0 kJ/mol, 16% of their mean size"}, "enthalpy_at_298_K_kJ_per_mol_guessed_as_2RT_less": {"rev-vdW-DF2": 113.4, "r²SCAN-D4": 103.0, "r²SCAN+rVV10": 117.7, "PBE0-D4": 99.8, "range": "17.9 kJ/mol, 17% of their mean size"}}], "parts_of_the_first_static_energy_kJ_per_mol": {"parting_the_rigid_molecules_in_rev-vdW-DF2": 120.9, "their_relaxing_in_the_gas_in_rev-vdW-DF2": -2.5, "the_D4_term_of_r²SCAN-D4": 66.6, "the_D4_term_of_PBE0-D4": 108.9}, "in_rev-vdW-DF2": {"mean_bonds_Å": {"measured": {"Mo–C": 2.253}, "relaxed_crystal": {"Mo–C": 2.265}, "gas": {"Mo–C": 2.267}}, "crystal": {"density_g_per_cm3": 1.625, "short_contacts_between_molecules_Å": {"C···H": 2.51, "O···H": 2.31, "C···C": 3.36}, "space_group": "P2_1/c", "hall_symbol": "-P 2ybc", "cell_Å_and_degrees": [9.11, 13.634, 12.558, 90.0, 118.195, 90.0], "fractional_sites": "Mo 0.5870 0.1229 0.7611; O 0.3363 0.2594 0.7928; O 0.2658 0.0055 0.5963; C 0.4309 0.2078 0.7800; C 0.3872 0.0515 0.6563; C 0.0833 0.1942 0.8999; C 0.0787 0.1107 0.8304; C 0.9782 0.2049 0.9504; C 0.9672 0.0345 0.8063; C 0.9793 0.2929 0.0222; C 0.9592 0.9475 0.7307; C 0.5875 0.2789 0.6810; C 0.5718 0.1284 0.5687; C 0.6673 0.2057 0.6460; C 0.6636 0.0195 0.9254; C 0.7414 0.1121 0.9702; C 0.7294 0.9777 0.8525; C 0.8657 0.1260 0.9316; C 0.8586 0.0418 0.8586; H 0.1730 0.2523 0.9125; H 0.1660 0.1073 0.7936; H 0.0210 0.2732 0.1175; H 0.8534 0.3247 0.9868; H 0.0628 0.3504 0.0206; H 0.0493 0.9543 0.6959; H 0.8337 0.9396 0.6526; H 0.9843 0.8787 0.7828; H 0.4609 0.3017 0.6167; H 0.6637 0.3345 0.7470; H 0.6367 0.0693 0.5494; H 0.4450 0.1429 0.4980; H 0.8037 0.2024 0.6903; H 0.5691 0.9857 0.9433; H 0.7172 0.1607 0.0289; H 0.6963 0.9070 0.8070"}, "gas": {"Mo(C11H11)(allyl)(CO)2": {"search": "The learned potential OrbMol-v2 relaxed 32 shaken starts, with any groups turned, and no other isomer tried. DFT relaxed the shape that it has in the crystal's start, and the potential's lowest. They ended within 0.3 kJ/mol. One ring was then turned halfway to its next atom and it was relaxed again, which gained under 0.3 kJ/mol, if anything.", "ligand_atoms_at_bonding_distance": "Mo has 10 C", "dipole_D": 5.08, "structure_Å": "Mo 0.271 -0.709 -0.125; O 2.643 -2.522 0.759; O -0.270 -3.156 -1.973; C 1.738 -1.845 0.440; C -0.078 -2.240 -1.263; C -1.045 2.839 1.509; C -2.069 2.616 0.548; C 0.251 2.392 1.331; C -1.845 1.936 -0.635; C 1.339 2.613 2.340; C -2.918 1.687 -1.653; C -0.051 -1.200 2.146; C -1.817 -1.583 0.490; C -1.238 -0.771 1.499; C 1.450 0.553 -1.674; C 1.735 1.099 -0.385; C 0.061 0.735 -1.955; C 0.530 1.704 0.114; C -0.516 1.477 -0.866; H -1.297 3.381 2.424; H -3.073 2.995 0.758; H 1.804 1.658 2.639; H 0.952 3.105 3.243; H 2.145 3.241 1.926; H -3.012 0.611 -1.877; H -2.687 2.191 -2.606; H -3.893 2.052 -1.302; H 0.105 -2.261 2.346; H 0.437 -0.518 2.847; H -2.671 -1.194 -0.069; H -1.777 -2.671 0.580; H -1.605 0.249 1.653; H 2.171 0.073 -2.332; H 2.710 1.120 0.094; H -0.447 0.434 -2.867"}}}, "run_times": ["r²SCAN single point on a molecule, to choose its spin, in VASP (35 atoms): 88 s on 16 vCPUs (AMD EPYC).", "rev-vdW-DF2 relaxation of a crystal and its cell in VASP (140 atoms): 2,087 s on 16 vCPUs (AMD EPYC).", "single points on a crystal, up to r²SCAN+rVV10, in VASP (140 atoms): 863 s on 16 vCPUs (AMD EPYC).", "single points on a crystal, up to PBE0, in VASP (140 atoms): 6,577 s on 32 vCPUs (AMD EPYC).", "rev-vdW-DF2 single point on a molecule in its crystal's shape, in VASP (35 atoms): 134 s on 16 vCPUs (AMD EPYC).", "a search of a molecule's shapes, with the learned potential OrbMol-v2 (35 atoms): 168 s on 8 vCPUs (AMD EPYC).", "rev-vdW-DF2 relaxation of a molecule in VASP, 3 runs (35 atoms): 1,176 to 1,817 s each on 16 vCPUs (AMD EPYC, Intel Xeon).", "single points on a molecule, up to r²SCAN+rVV10, in VASP (35 atoms): 348 s on 16 vCPUs (AMD EPYC).", "single points on a molecule, up to PBE0, in VASP (35 atoms): 328 s on 16 vCPUs (AMD EPYC)."]}